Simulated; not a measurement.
{"formula": "Na3Mn2US6", "space_group": "C2/m", "property": "magnetic ground state among collinear orders", "method": {"name": "r²SCAN", "program": "dft", "known_error": "On compounds of Ce, Yb and the actinides in our tests, it told rightly whether a magnet has a net moment or is an antiferromagnet in 29 of 41, and gave moments to 30 of 43 that have no magnetic order. Its competing phases and elements may have used any of our builds. Put on one zero, their energies agreed within 0.13 meV per atom in nine of ten, but about one magnetic run in fifty ended in another state."}, "notes": ["The moments are spins alone, and a site's is that within a sphere whose radius is about 0.4 of its atom's shortest bond.", "A label such as S1 counts that element's sites, in the structure's order.", "The values with spin–orbit coupling rest on a further run, with no atom moved and the spins started along c. All the others leave it out. A small change in an actinide's spin doesn't show that the coupling matters little.", "A partly filled 5f shell has several states in r²SCAN, and a calculation can end in one that is up to 0.1 eV per atom above the lowest, with another gap and another ranking of the magnetic orders.", "The moments on uranium are the spins alone, without the orbital moment, which opposes the spin and is usually as large or larger. The real moments on uranium, and their order, may be quite different, or they may vanish.", "r²SCAN puts the filled 5f levels of uranium too high and the empty ones too low, so the real gap may be much wider than r²SCAN's.", "With spin–orbit coupling a gap in r²SCAN is usually too narrow, so it needn't be nearer the real one than the gap without."], "caution": "Some of these results are doubtful; see the notes after them.", "structure": {"cell": {"a": 6.548, "b": 11.342, "c": 6.959, "beta": 108.25}, "sites": [["Na", "2a", 0, 0, 0], ["Na", "4g", 0, 0.3325, 0], ["Mn", "4h", 0, 0.1666, 0.5], ["U", "2d", 0, 0.5, 0.5], ["S", "4i", 0.2381, 0, 0.7194], ["S", "8j", 0.2407, 0.3324, 0.7198]], "relaxed_in": "r²SCAN", "starting_structure": "a calculated one from the Alexandria database"}, "values": {"magnetic_order": "ferrimagnetic", "kind_of_order_is_decided_in_this_method": false, "net_moment_μB_per_formula_unit": 1.0, "magnetisation_T": 0.047, "site_moments_μB": {"Mn": [4.33, -4.33], "U": 1.2, "S1": -0.04, "S2": -0.04}, "with_spin_orbit": {"sizes_of_spin_moments_μB": {"Mn": 4.35, "U": 1.09}, "net_spin_moment_μB_per_formula_unit": 0.93}, "without_it_on_the_same_k_points": {"sizes_of_spin_moments_μB": {"Mn": 4.34, "U": 1.2}, "net_spin_moment_μB_per_formula_unit": 1.0}, "list_of_orders": [{"order": "spins opposed in all of the Mn–Mn pairs at 3.78 Å, all of the U–U pairs at 6.96 Å and half of the Mn–Mn pairs at 6.96 Å", "energy_meV_per_magnetic_atom": -3.3}, {"order": "the ground state's order (spins opposed in all of the Mn–Mn pairs at 3.78 Å, none of the U–U pairs at 6.96 Å and half of the Mn–Mn pairs at 6.96 Å)", "energy_meV_per_magnetic_atom": -3.2}, {"order": "parallel spins", "energy_meV_per_magnetic_atom": 0}, {"order": "Mn opposed to U", "energy_meV_per_magnetic_atom": 25}]}, "ground_state": {"method": "r²SCAN", "program": "dft", "energy_above_hull_meV_per_atom": 0}, "notes_on_the_results": {"notes": ["By their coarse meshes of k-points, the list's energies can be several meV off.", "The magnetic order is undecided, since the lowest states are too close to rank with confidence. One of them has opposed spins and no net moment, and the values are for another. Spins are opposed in all of the Mn–Mn pairs at 3.78 Å and in half of the Mn–U pairs at 3.78 Å.", "No state is clearly lower than this one, of those found from 18 collinear starts. The list's distances and energies, per Mn or U atom, are from rougher runs with fewer k-points, on the structure relaxed from parallel spins. With the two compared states relaxed and with the full k-points, this state lies 3.5 meV per Mn or U atom below parallel spins. The gap depends on the order: in r²SCAN and on the same k-points, another state, with opposed spins and no net moment, has a gap that is 0.05 eV wider. The list leaves out further states, from +0.1 up."]}}